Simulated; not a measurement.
{"formula": "RbTlCO3", "space_group": "C2/m", "property": "spin–orbit splittings at the band edges", "method": {"name": "r²SCAN with spin–orbit coupling", "program": "dft", "known_error": "In our tests on 11 semiconductors with no atom heavier than tellurium, r²SCAN's split-off energies were typically 5% under the measured ones (in Carrier and Wei, arXiv:cond-mat/0403409), while its gaps are usually too narrow, and its spin splittings have had only one test against measurement (Sakano et al., arXiv:1205.3005)."}, "notes": ["The bands, and so the gap, were made self-consistent with spin–orbit coupling, with no atom moved.", "The crystal has an inversion, which with time reversal keeps every level twofold, so no band's spins are split.", "Coordinates of k are in the reciprocal axes of the conventional cell.", "The remaining notes are on the crystal's structure and ground state.", "The gap in r²SCAN is typically 20 to 30% too narrow, by our tests."], "structure": {"cell": {"a": 13.593, "b": 5.271, "c": 8.545, "beta": 129.35}, "sites": [["Rb", "4i", 0.09, 0, 0.4027], ["Tl", "4i", 0.3392, 0, 0.9438], ["C", "4i", 0.3354, 0, 0.2926], ["O", "4i", 0.2959, 0, 0.3929], ["O", "8j", 0.1446, 0.2885, 0.7626]], "relaxed_in": "r²SCAN", "starting_structure": "a calculated one, made by putting other elements into a structure from the Materials Project or the Crystallography Open Database and relaxing it with the learned potential PET-OMat"}, "values": {"r²SCAN_gap_without_the_coupling_eV": 3.2, "r²SCAN_gap_with_the_coupling_eV": 3.11, "valence_top_at": "near k = (0.04, 0.36, −0.42)", "conduction_bottom_at": "near k = (0, 0.49, 0)", "valence_spin_splitting_meV": 0, "valence_spin_splitting_coefficient_α_eV_Å": 0, "conduction_spin_splitting_meV": 0, "conduction_spin_splitting_coefficient_α_eV_Å": 0}, "ground_state": {"method": "r²SCAN", "program": "dft", "energy_above_hull_meV_per_atom": 4, "magnetic_order": "none"}, "notes_on_the_results": {"notes": ["Without the coupling, neither edge is a threefold level that lies clear of the other bands, so no split-off energy is given."]}, "run_times": {"this_property": ["r²SCAN+SOC single point with band energies (12 atoms, 45 k-points, with a search for the band edges over many further k-points): 7 s on 16 vCPUs (AMD EPYC)."]}}